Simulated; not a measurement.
{"formula": "FrLiCmO3", "space_group": "Cmcm", "property": "band gap", "method": {"name": "HSE06, without phonons or spin–orbit coupling", "program": "dft", "known_error": "We have no test on such magnets, and in our tests on four magnetic dioxides of actinides HSE06 missed the measured gap by 0.3 eV on average."}, "notes": ["The least direct gap is taken within one spin.", "HSE06 with spin–orbit coupling isn't set up here for magnets.", "Spin–orbit coupling, which is left out, may change this gap.", "Coordinates of k are in the reciprocal axes of the conventional cell.", "The remaining notes are on the crystal's structure and ground state.", "Nearly all the compounds of Cm and Fr from which the hull is built are copies of like elements' compounds, so a missing competing phase is likelier than usual.", "Without a U, r²SCAN can turn an insulating oxide or halide with moments into a metal.", "r²SCAN can choose the wrong magnetic order in a metal."], "caution": "The crystal's structure or ground state is in some doubt; see the notes after the results.", "structure": {"cell": {"a": 3.589, "b": 13.298, "c": 8.946}, "sites": [["Fr", "4c", 0, 0.2653, 0.25], ["Li", "4c", 0, 0.5434, 0.25], ["Cm", "4a", 0, 0, 0], ["O", "4c", 0, 0.9752, 0.25], ["O", "8f", 0, 0.401, 0.551]], "relaxed_in": "r²SCAN", "starting_structure": "a guess, made by putting other elements into another crystal's structure, with its cell estimated from like compounds, by learned potentials and a fit to DFT's volumes"}, "values": {"band_gap_eV": 0.42, "gap_type": "indirect", "valence_top_at": "zone-boundary point k = (0, 1, 0)", "conduction_bottom_at": "zone-boundary point k = (0.5, 0.5, 0.5)", "least_direct_gap_eV": 0.7, "least_direct_gap_at": "zone-boundary point k = (0, 1, 0)", "band_gap_with_spin_orbit_eV": null}, "ground_state": {"method": "r²SCAN", "program": "dft", "energy_above_hull_meV_per_atom": 0, "band_gap_eV": 0.0, "band_gap_with_spin_orbit_eV": 0.0, "magnetic_order": "ferromagnetic", "kind_of_order_is_decided_in_this_method": false}, "notes_on_the_results": {"notes": ["Both edges belong to the majority spin.", "The remaining notes are on the crystal's structure and ground state.", "The magnetic order is undecided, since the lowest states are too close to rank with confidence."]}, "run_times": {"this_property": ["HSE06 single point with band energies, 3 runs (12 atoms, 80 k-points, spin-polarised): from 4.5 min (bands at 4 k-points) to 6.6 min (bands at 8 k-points) on 32 vCPUs (AMD EPYC), summing to 18 min.", "PBEsol+U single point, 2 runs (12 atoms, 20 k-points, spin-polarised): 10 to 12 s each on 4 vCPUs (Intel Xeon).", "PBEsol+U search for the lowest filling of the orbitals (12 atoms, 20 k-points, spin-polarised, light settings): 9 s on 4 vCPUs (Intel Xeon).", "Together these used 9.4 vCPU-hours."]}}